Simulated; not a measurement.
{"formula": "Sc3Fe2RhGe3", "space_group": "Amm2", "property": "altermagnetism and spin splitting", "method": {"name": "r²SCAN", "program": "dft", "known_error": "Its classing of a given order agreed with a second analysis for all 137 antiferromagnets in our tests, so it is as sure as the calculated order and structure."}, "notes": ["In the calculated order, spins are opposed in all of the Fe–Fe pairs at 2.82 Å and in none at 3.81 Å. The real crystal's pattern can be another.", "The remaining notes are on the crystal's structure and ground state.", "r²SCAN puts the magnetic metals Cr, Fe and Co too low in energy beside many of their compounds, so one that has been made can seem unstable, most of all where that element is among its competing phases.", "r²SCAN can give a metal moments that are too large, or that the real one lacks, and can choose the wrong order."], "caution": "Some of these results are doubtful; see the notes after them.", "structure": {"cell": {"a": 3.813, "b": 11.516, "c": 6.661}, "sites": [["Sc", "2a", 0, 0, 0], ["Sc", "4d", 0, 0.2086, 0.3537], ["Fe", "4e", 0.5, 0.1225, 0.6907], ["Rh", "2b", 0.5, 0, 0.3284], ["Ge", "2a", 0, 0, 0.5782], ["Ge", "4e", 0.5, 0.1689, 0.0635]], "relaxed_in": "r²SCAN", "starting_structure": "a calculated one from the Open Quantum Materials Database"}, "values": {"is_altermagnet": false, "largest_spin_moment_within_a_sphere_μB": 2.48, "best_other_order_less_best_altermagnet_meV_per_magnetic_atom": -3.9}, "ground_state": {"method": "r²SCAN", "program": "dft", "energy_above_hull_meV_per_atom": 34, "magnetic_order": "antiferromagnetic"}, "notes_on_the_results": {"notes": ["It isn't an altermagnet, since a translation takes one spin's atoms to the other's, which makes the two spins' bands the same at every k-point. Of the orders that were searched, the best altermagnet lies within 4 meV per Fe of it, which is too close to rank.", "The remaining notes are on the crystal's structure and ground state.", "Against the structure on which the magnetic orders were first compared, the lowest one's relaxation strains the crystal by up to 1.8% and shifts atoms by up to 0.12 Å."]}}